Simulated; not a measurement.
{"formula": "Ga4SnTe7", "space_group": "Pmn2_1", "property": "band gap", "method": {"name": "HSE06, without phonons or spin–orbit coupling, but for the values that name the coupling", "program": "dft", "known_error": "In our tests on 150 semiconductors to which it gave 1 to 4 eV, HSE06 missed the measured gap by 0.3 eV on average, and was up to about 1 eV too narrow in ionic ones."}, "notes": ["HSE06's band edges were sought on its k-mesh, at points where the ground state's bands lie at or near their edges, and where its own levels pointed to a narrower gap. So a place that symmetry doesn't fix is usually taken from those bands, and is only rough.", "The change that spin–orbit coupling makes to the gap is from HSE06 made self-consistent with it.", "In our tests on 16 gaps under 4 eV, HSE06 with the coupling was 0.2 eV narrower than measured on average, and it can be 1 eV narrower in an ionic crystal.", "Coordinates of k are in the reciprocal axes of the conventional cell."], "caution": "The crystal's structure or ground state is in some doubt; see the notes after the results.", "structure": {"cell": {"a": 16.445, "b": 7.137, "c": 6.787}, "sites": [["Ga", "4b", 0.1252, 0.1621, 0], ["Ga", "4b", 0.2477, 0.6776, 0.0055], ["Sn", "2a", 0, 0.4601, 0.5437], ["Te", "2a", 0, 0.3727, 0.1033], ["Te", "4b", 0.1164, 0.8264, 0.135], ["Te", "4b", 0.1167, 0.1521, 0.6086], ["Te", "4b", 0.2364, 0.6772, 0.6134]], "relaxed_in": "r²SCAN+rVV10", "starting_structure": "a calculated one from the Alexandria database"}, "values": {"band_gap_eV": 1.56, "gap_type": "indirect, but nearly direct", "valence_top_at": "near k = (0, 0.33, 0)", "conduction_bottom_at": "zone-boundary point k = (0, 0.5, 0)", "least_direct_gap_eV": 1.57, "least_direct_gap_at": "zone-boundary point k = (0, 0.5, 0)", "band_gap_with_spin_orbit_eV": 1.41, "gap_type_with_spin_orbit": "indirect", "least_direct_gap_with_spin_orbit_eV": 1.55}, "ground_state": {"method": "r²SCAN+rVV10", "program": "dft", "energy_above_hull_meV_per_atom": 33, "band_gap_eV": 1.14, "band_gap_with_spin_orbit_eV": 1.04, "magnetic_order": "none"}, "notes_on_the_results": {"notes": ["At their nearest, the two edges' k-points lie 0.15 Å⁻¹ apart.", "The remaining notes are on the crystal's structure and ground state.", "Another structure of this formula, one built by analogy with a form of Ga₄SnSe₇, in space group Pc, lies 19 meV per atom below the crystal."]}, "run_times": {"this_property": ["HSE06 single point with band energies, 2 runs (24 atoms): 39 s (9 k-points, bands at 2 k-points) and 82 s (12 k-points, bands at 8 k-points) on 32 vCPUs (Intel Xeon).", "HSE06+SOC single point with band energies (24 atoms, 9 k-points, bands at 2 k-points): 4.8 min on 32 vCPUs (Intel Xeon).", "Together these used 3.7 vCPU-hours."]}}